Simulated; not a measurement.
{"formula": "Sr5Ir3O12", "space_group": "P-62m", "property": "electric field gradients and quadrupole couplings", "method": {"name": "r²SCAN", "program": "dft", "known_error": "These runs use the DFT code's usual PAW data, as the ground state did."}, "notes": ["The gradients are for atoms at rest. Vzz is the tensor's principal value of largest size. A coupling is the size of eQVzz/h, for the isotope's tabulated quadrupole moment Q (Stone, IAEA, INDC(NDS)-0833, 2021). A site's number counts its element's sites in the structure's order.", "Spin–orbit coupling is left out, which can move the gradients at and beside Ir. In our tests it moved some heavy elements' by next to nothing, and Bi's in Bi₂Se₃ by over half.", "The gradient at Ir depends on how its open d shell is filled, which spin–orbit coupling, left out here, can change. In our tests on four salts of Fe with nearly degenerate d orbitals, the splittings were mostly 1.6 to 3 times too large.", "The remaining notes are on the crystal's structure and ground state.", "Without a U, r²SCAN can turn an insulating oxide or halide with moments into a metal.", "The magnetic orders were compared without spin–orbit coupling, which is strong on Ir, and can change which is lowest.", "r²SCAN can give a metal moments that are too large, or that the real one lacks, and can choose the wrong order."], "caution": "Some of these results are doubtful; see the notes after them.", "structure": {"cell": {"a": 9.874, "c": 3.279}, "sites": [["Sr", "2c", "1/3", "2/3", 0], ["Sr", "3f", 0.2805, 0, 0], ["Ir", "3g", 0.6647, 0, 0.5], ["O", "3f", 0.5409, 0, 0], ["O", "3f", 0.7905, 0, 0], ["O", "6k", 0.214, 0.4416, 0.5]], "relaxed_in": "r²SCAN", "starting_structure": "a guess, made by putting other elements into another crystal's structure, and relaxing or resizing it with learned potentials"}, "values": {"sites": {"Sr1": {"Vzz_1e21_V_per_m2": -0.95, "asymmetry": 0.26, "isotope": "87Sr", "quadrupole_coupling_size_MHz": 6.98, "highest_NQR_line_MHz": 1.16}, "Sr2": {"Vzz_1e21_V_per_m2": -10.3, "asymmetry": 1.0, "isotope": "87Sr", "quadrupole_coupling_size_MHz": 75.9, "highest_NQR_line_MHz": 11.6}, "Ir": {"Vzz_1e21_V_per_m2": 7.21, "asymmetry": 0.53, "Vzz_axis": "along c", "isotope": "191Ir", "quadrupole_coupling_size_MHz": 142, "highest_NQR_line_MHz": 74.4}, "O1": {"Vzz_1e21_V_per_m2": 8.62, "asymmetry": 0.58, "isotope": "17O", "quadrupole_coupling_size_MHz": 5.33, "highest_NQR_line_MHz": 1.51}, "O2": {"Vzz_1e21_V_per_m2": 9.27, "asymmetry": 0.77, "isotope": "17O", "quadrupole_coupling_size_MHz": 5.74, "highest_NQR_line_MHz": 1.58}, "O3": {"Vzz_1e21_V_per_m2": 6.46, "asymmetry": 0.14, "isotope": "17O", "quadrupole_coupling_size_MHz": 4.0, "highest_NQR_line_MHz": 1.19}}}, "ground_state": {"method": "r²SCAN", "program": "dft", "energy_above_hull_meV_per_atom": 0, "magnetic_order": "ferrimagnetic", "kind_of_order_is_decided_in_this_method": false}, "notes_on_the_results": {"notes": ["By Löwdin's projections in the DFT code, Ir's d orbitals hold 6.86 electrons, and dxy + dx²−y² − (dxz + dyz)/2 − dz² is +0.20, with z along the axis of Vzz. These counts move charge from anions to cations, so they compare only between sites with like neighbours, and to about 0.03 electron. A positive imbalance makes Vzz more positive, but uneven p orbitals, which aren't counted, often outweigh it.", "The gradient at Ir is less sure than the known error says.", "At Sr1, Sr2, O1, O2 and O3, a coarser mesh of k-points may change the gradient by up to a quarter, or by 0.04 × 10²¹ V/m² where it is small.", "The gradients are those of the magnetic state, whose order, uneven filling of the orbitals or slight distortion can give a site a gradient or an asymmetry that the structure's symmetry forbids. Where it makes a site's atoms differ, the largest is given. Vzz runs from −10.3 to +10.2 at Sr2. An NQR line leaves out the hyperfine field of that order, which would split it.", "Where the asymmetry is near 1, Vzz's sign and axis say little.", "The remaining notes are on the crystal's structure and ground state.", "The magnetic order is undecided, since the lowest states are too close to rank with confidence."]}, "run_times": {"this_property": ["r²SCAN single point with electric field gradients (20 atoms, 931 k-points, spin-polarised): 16 min on 4 vCPUs (Intel Xeon).", "r²SCAN single point with electric field gradients on a coarser k-mesh as a check (20 atoms, 375 k-points, spin-polarised): 5.6 min on 4 vCPUs (Intel Xeon).", "r²SCAN single point (20 atoms, 576 k-points, spin-polarised): 75 s on 16 vCPUs (AMD EPYC).", "Together these used 1.8 vCPU-hours."]}}